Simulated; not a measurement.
{"formula": "C10H17Cl3CuN4O", "space_group": "P-1", "property": "orbital make-up of the electronic states", "method": {"name": "r²SCAN+rVV10, with Löwdin's projections of the states", "program": "our DFT code", "known_error": "In our tests on 61 crystals, our DFT code and VASP agreed within 0.05 eV on a centre and 1 point on a share nine times in ten, but another choice of orbitals often changes a share by 10 to 60% of itself, and typically moves a centre by 0.1 eV, or by 0.3 for an early metal's d and 0.7 for a metal's p."}, "notes": ["Our DFT code projects the states on free atoms' orbitals, made orthogonal by Löwdin's method, and our own script averages over energy, so counts and shares are approximate.", "A shell's centre is the mean energy of the middle 80% of its filled states, over all its element's atoms, and its marks are the means around their 10% and 90% points. Its count includes its share of the bonds, so a formally empty shell has one too.", "Energies are from the valence-band top, and states are counted down to −12 eV. A shell may have gaps between its marks, so its centre is a mean and needn't be a level. Weight in a distant band can pull a mark far out, and the centre too.", "The shares of the highest filled and the lowest empty state are means over any states that are degenerate with them. Those within 0.3 eV can differ, since a flatter band nearby can outweigh that state.", "The rest of the states lies in shells that aren't named, such as most elements' outer s, or in no orbital, as between the atoms. Most metals' empty p shells aren't projected on, so their neighbours' counts and shares take in part of that weight.", "The remaining notes are on the crystal's structure and ground state.", "r²SCAN binds monovalent Cu in halides too weakly against divalent Cu and the metal, by 0.3 to 0.5 eV for each Cu atom in our tests against measurement. So it makes the real CuCl, CuBr and CuI unstable, and halides with less Cu too stable.", "Without a U, the gap in r²SCAN+rVV10 of a compound with moments on an open d shell can be several times too narrow.", "r²SCAN+rVV10 can choose the wrong magnetic order, or give one to a crystal that really has none."], "caution": "Some of these results are doubtful; see the notes after them.", "values": {"filled_shells": {"N 2p": {"electrons_per_atom": 3.3, "centre_eV": -6.04, "lower_mark_eV": -10.3, "upper_mark_eV": -1.1}, "H 1s": {"electrons_per_atom": 0.6, "centre_eV": -5.6, "lower_mark_eV": -9.3, "upper_mark_eV": -3.4}, "Cu 3d": {"electrons_per_atom": 9.3, "centre_eV": -2.03, "lower_mark_eV": -3.7, "upper_mark_eV": -0.6}, "C 2p": {"electrons_per_atom": 2.8, "centre_eV": -5.02, "lower_mark_eV": -8.6, "upper_mark_eV": -1.4}, "O 2p": {"electrons_per_atom": 5.0, "centre_eV": -4.5, "lower_mark_eV": -7.9, "upper_mark_eV": -2.1}, "Cl 3p": {"electrons_per_atom": 5.6, "centre_eV": -1.86, "lower_mark_eV": -3.6, "upper_mark_eV": -0.6}}, "shares_within_0.3_eV_of_the_valence_band_top_percent": {"Cl 3p": 56, "Cu 3d": 27, "N 2p": 8, "C 2p": 4, "the rest": 5}, "shares_within_0.3_eV_of_the_conduction_band_bottom_percent": {"Cu 3d": 53, "Cl 3p": 35, "N 2p": 5, "C 2p": 1, "the rest": 6}, "shares_of_the_highest_filled_state_percent": {"Cl 3p": 55, "Cu 3d": 27, "N 2p": 8, "C 2p": 6, "the rest": 4}, "shares_of_the_lowest_empty_state_percent": {"Cu 3d": 53, "Cl 3p": 34, "N 2p": 5, "C 2p": 1, "the rest": 6}}, "structure": {"cell": {"a": 8.241, "b": 10.512, "c": 10.617, "alpha": 101.89, "beta": 108.06, "gamma": 110.8}, "sites": [["N", "2i", 0.0523, 0.2475, 0.1956], ["N", "2i", 0.1384, 0.8263, 0.3772], ["N", "2i", 0.2133, 0.307, 0.1771], ["N", "2i", 0.3023, 0.8594, 0.4858], ["H", "2i", 0.0618, 0.3797, 0.937], ["H", "2i", 0.0815, 0.8994, 0.3718], ["H", "2i", 0.1251, 0.5639, 0.6431], ["H", "2i", 0.1415, 0.7357, 0.6382], ["H", "2i", 0.1809, 0.3079, 0.8533], ["H", "2i", 0.1985, 0.4841, 0.8632], ["H", "2i", 0.2749, 0.7232, 0.797], ["H", "2i", 0.2549, 0.2425, 0.1222], ["H", "2i", 0.3728, 0.9554, 0.5766], ["H", "2i", 0.3615, 0.1996, 0.4472], ["H", "2i", 0.3869, 0.9129, 0.2165], ["H", "2i", 0.4024, 0.4386, 0.6921], ["H", "2i", 0.4325, 0.1037, 0.7782], ["H", "2i", 0.4795, 0.6522, 0.2246], ["H", "2i", 0.4864, 0.6334, 0.5544], ["H", "2i", 0.4598, 0.1985, 0.322], ["H", "2i", 0.4779, 0.495, 0.1214], ["Cu", "2i", 0.1161, 0.9624, 0.881], ["C", "2i", 0.0254, 0.3573, 0.2579], ["C", "2i", 0.0693, 0.6915, 0.2863], ["C", "2i", 0.1037, 0.3735, 0.8486], ["C", "2i", 0.1384, 0.6675, 0.7031], ["C", "2i", 0.1739, 0.4903, 0.2789], ["C", "2i", 0.1947, 0.6351, 0.341], ["C", "2i", 0.2923, 0.4531, 0.2259], ["C", "2i", 0.3404, 0.745, 0.467], ["C", "2i", 0.4713, 0.5453, 0.2192], ["C", "2i", 0.4898, 0.2546, 0.4312], ["O", "2i", 0.5031, 0.0937, 0.7214], ["Cl", "2i", 0.0518, 0.9651, 0.6552], ["Cl", "2i", 0.1524, 0.9539, 0.1056], ["Cl", "2i", 0.3867, 0.1755, 0.9769]], "relaxed_in": "r²SCAN+rVV10", "starting_structure": "a measured one from the Crystallography Open Database"}, "ground_state": {"method": "r²SCAN+rVV10", "program": "our DFT code", "energy_above_hull_meV_per_atom": 202, "magnetic_order": "antiferromagnetic"}, "notes_on_the_results": {"notes": ["What a shell has below the lowest energy that is counted, as in the 2s bands of N, O and F, is left out, so its count can be short. That limit may run through a band here, so the marks and centres of N 2p may depend on it."]}, "run_times": {"this_property": ["Our DFT code, r²SCAN+rVV10 single point with density of states (72 atoms, 36 k-points, 288-point k-mesh for the density of states, spin-polarised): 16 min on 16 vCPUs (AMD EPYC)."]}}